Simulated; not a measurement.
{"material": "Cu(111) on CaO(110) (rock salt structure)", "family": "metal films on oxides and halides", "design": {"metal": "Cu(111)", "substrate": "CaO(110)"}, "interface": "Cu(111) on CaO(110) (rock salt structure)", "metal_structure": "fcc", "model": "A clean film on a clean face, at 0 K. It is strained to a common cell with at least six of its atoms to a layer, and never to a smaller one or a multiple of that, even where the two lattices match, so it usually meets the face at many different sites. The work of adhesion is the work to part them, or twice the metal's surface energy if that is less. The contact angle follows from it by the Young–Dupré equation.", "method": "r²SCAN+rVV10 with PAW at 450 eV, in the DFT code. The learned potential PET-MAD searched for the face's reconstruction and the film's placing, and DFT relaxed the lowest that it found, with the ceramic's lower half held and the film's outer layers rigid. There is no dipole correction. Each material's crystal and surface energy, and an insulator's band edges, were calculated once beforehand, and aren't among this design's timed runs.", "check_against_measurements": {"summary": "The work of adhesion was compared with published wetting, mostly read at second hand (Harding 1970, Ogino 1973, Li 1992, Gladkikh 2015, and others). Nearly all is of liquid drops, whose works were divided by 0.78, the median ratio of the liquids' measured tensions to the calculated surface energies. On 46 pairs, changes were 0.73 J/m² off, against 0.84 for predicting none, but changes of substrate alone were no better than predicting none, and Fe, Co and Ni on silica came out about 1 J/m² too low. So the least change is supported only for a change of metal. A single contact angle, fitted to all pairs, does better, at 0.60. Pairs that reacted in the laboratory were left out, though some are allowed here, such as Ti on MgO. The angle was not scored, and the height and the barrier are unchecked. Three pairs that were found later, on Y₂O₃ and BaTiO₃, were missed by 0.4 to 0.6 J/m², and leave those figures nearly as they are. Only 16 of the listed crystals were compared, so the rest are unchecked, as are films of Sb, Bi and compounds.", "properties": {"work of adhesion": {"bar": "missed, with an error in a change of 0.73 J/m² where at most 0.45 was allowed, and 73% of signs right where 80% were needed", "least_change_taken_as_resolved": "0.8 J/m²"}}, "failed": {"a work of adhesion's change between two substrates": "an error in a change of 0.68 J/m², against a bar of 0.45 and 0.60 for predicting no change"}}, "work_of_adhesion_J_per_m2": 1.35, "work_to_part_J_per_m2": 1.35, "work_to_part_before_sides_relax_J_per_m2": 1.81, "work_to_part_by_PET_MAD_J_per_m2": 1.06, "given_back_as_sides_relax_J_per_m2": {"film": 0.4, "ceramic": 0.06}, "contact_angle_degrees": 106, "metal_surface_energy_J_per_m2": 1.85, "ceramic_surface_energy_mean_of_both_faces_J_per_m2": 1.89, "first_layer_above_highest_ceramic_atom_angstrom": 2.3, "first_layer_to_nearest_ceramic_atom": {"Cu–Ca": {"least_angstrom": 2.66, "mean_angstrom": 2.94, "film_atoms": 17, "film_atoms_near_the_least": 11, "near_means_within_angstrom": 0.35}, "Cu–O": {"least_angstrom": 2.05, "mean_angstrom": 2.84, "film_atoms": 17, "film_atoms_near_the_least": 6, "near_means_within_angstrom": 0.35}}, "in_the_top_angstrom_of_a_cell_of_the_bare_face": "1 Ca and 1 O", "area_angstrom2": 96.9, "film_principal_strains": [0.037, 0.0014], "angle_as_laid_between_film_shortest_in_plane_bond_and_face_shortest_repeat_degrees": 19.5, "k_mesh": [4, 2, 1], "electron_barrier_with_HSE06_edges_eV": 2.2, "ceramic_HSE06_gap_on_its_mesh_eV": 5.31, "barrier_range_over_the_middle_atoms_eV": 0.6, "barrier_definition": "The bulk's HSE06 conduction edge, lined up on the electrostatic potential at the slab's middle atoms, less the slab's r²SCAN+rVV10 Fermi level. The range is the span of those atoms' line-ups. That span is between single sites of a thin, relaxed slab, and isn't the mean's error. In 173 test designs the innermost atoms alone moved the mean by at most about 0.25 eV.", "bulk_HSE06_and_r2SCAN_edges_seconds_on_16_CPUs": 8, "structure_relaxed_by_PET_MAD": {"cell_angstrom": [[6.76, 0.0, 0.0], [0.0, 14.339, 0.0], [0.0, 0.0, 26.136]], "elements": ["Ca", "Ca", "Ca", "Ca", "Ca", "Ca", "O", "O", "O", "O", "O", "O", "Ca", "Ca", "Ca", "Ca", "Ca", "Ca", "O", "O", "O", "O", "O", "O", "Ca", "Ca", "Ca", "Ca", "Ca", "Ca", "O", "O", "O", "O", "O", "O", "Ca", "Ca", "Ca", "Ca", "Ca", "Ca", "O", "O", "O", "O", "O", "O", "Ca", "Ca", "Ca", "Ca", "Ca", "Ca", "O", "O", "O", "O", "O", "O", "Cu", "Cu", "Cu", "Cu", "Cu", "Cu", "Cu", "Cu", "Cu", "Cu", "Cu", "Cu", "Cu", "Cu", "Cu", "Cu", "Cu", "Cu", "Cu", "Cu", "Cu", "Cu", "Cu", "Cu", "Cu", "Cu", "Cu", "Cu", "Cu", "Cu", "Cu", "Cu", "Cu", "Cu", "Cu", "Cu", "Cu", "Cu", "Cu", "Cu", "Cu", "Cu", "Cu", "Cu", "Cu", "Cu", "Cu", "Cu", "Cu", "Cu", "Cu", "Cu", "Cu", "Cu", "Cu", "Cu", "Cu", "Cu", "Cu", "Cu", "Cu", "Cu", "Cu", "Cu", "Cu", "Cu", "Cu", "Cu"], "positions_angstrom": [[1.687, 2.391, 5.5], [1.687, 7.17, 5.5], [1.687, 11.95, 5.5], [5.067, 2.391, 5.5], [5.067, 7.17, 5.5], [5.067, 11.95, 5.5], [1.691, 14.338, 5.531], [1.691, 4.779, 5.531], [1.691, 9.559, 5.531], [5.071, 14.338, 5.531], [5.071, 4.779, 5.531], [5.071, 9.559, 5.531], [0.001, 14.338, 7.042], [0.001, 4.778, 7.042], [0.001, 9.558, 7.042], [3.381, 14.338, 7.042], [3.381, 4.778, 7.042], [3.381, 9.558, 7.042], [6.759, 2.39, 7.043], [6.759, 7.17, 7.043], [6.759, 11.95, 7.043], [3.379, 2.39, 7.043], [3.379, 7.17, 7.043], [3.379, 11.95, 7.043], [1.69, 2.39, 8.796], [1.69, 7.17, 8.796], [1.69, 11.949, 8.796], [5.07, 2.39, 8.796], [5.07, 7.17, 8.796], [5.07, 11.949, 8.796], [1.69, 0.0, 8.796], [1.69, 4.78, 8.796], [1.69, 9.56, 8.796], [5.07, 0.0, 8.796], [5.07, 4.78, 8.796], [5.07, 9.56, 8.796], [0.038, 0.005, 10.5], [-0.038, 4.778, 10.496], [0.0, 9.562, 10.508], [3.415, 0.006, 10.529], [3.346, 4.776, 10.53], [3.382, 9.562, 10.541], [6.758, 2.392, 10.479], [6.744, 7.166, 10.496], [6.771, 11.959, 10.495], [3.382, 2.392, 10.493], [3.368, 7.164, 10.514], [3.392, 11.96, 10.515], [1.681, 2.448, 12.07], [1.668, 7.217, 12.089], [1.698, 12.021, 12.089], [5.084, 2.337, 12.075], [5.059, 7.1, 12.095], [5.091, 11.906, 12.098], [1.746, 14.457, 12.139], [1.567, 4.849, 12.134], [1.654, 9.652, 12.125], [5.192, 14.271, 12.147], [5.014, 4.672, 12.143], [5.101, 9.476, 12.129], [6.037, 11.694, 14.688], [10.329, 10.879, 14.589], [8.032, 9.858, 14.132], [6.158, 14.24, 14.048], [10.678, 13.343, 14.561], [8.347, 12.432, 14.74], [6.786, 16.71, 14.599], [4.302, 15.936, 14.652], [8.681, 14.859, 14.194], [7.387, 19.214, 14.024], [4.864, 18.635, 14.197], [9.242, 17.583, 14.643], [7.549, 21.741, 14.676], [5.228, 21.052, 14.752], [9.618, 20.169, 14.562], [5.504, 23.609, 14.136], [9.974, 22.628, 14.595], [7.407, 11.347, 16.627], [5.001, 10.515, 16.551], [9.321, 9.706, 16.516], [7.731, 13.99, 16.456], [5.42, 13.127, 16.544], [9.822, 12.236, 16.617], [8.222, 16.436, 16.548], [5.804, 15.586, 16.544], [10.109, 14.757, 16.538], [8.56, 18.995, 16.517], [6.21, 18.192, 16.419], [10.642, 17.334, 16.583], [9.021, 21.514, 16.599], [6.644, 20.625, 16.613], [4.229, 19.78, 16.56], [6.949, 23.268, 16.418], [4.631, 22.419, 16.598], [8.85, 11.075, 18.58], [6.464, 10.232, 18.58], [4.078, 9.388, 18.58], [9.248, 13.605, 18.58], [6.862, 12.762, 18.58], [4.476, 11.918, 18.58], [9.645, 16.136, 18.58], [7.26, 15.292, 18.58], [4.874, 14.449, 18.58], [10.043, 18.666, 18.58], [7.657, 17.823, 18.58], [5.271, 16.979, 18.58], [10.44, 21.197, 18.58], [8.055, 20.353, 18.58], [5.669, 19.51, 18.58], [8.452, 22.884, 18.58], [6.067, 22.04, 18.58], [5.934, 11.637, 20.636], [10.308, 10.794, 20.636], [7.922, 9.95, 20.636], [6.332, 14.168, 20.636], [10.706, 13.324, 20.636], [8.32, 12.481, 20.636], [6.729, 16.698, 20.636], [4.344, 15.855, 20.636], [8.718, 15.011, 20.636], [7.127, 19.229, 20.636], [4.741, 18.385, 20.636], [9.115, 17.542, 20.636], [7.525, 21.759, 20.636], [5.139, 20.916, 20.636], [9.513, 20.072, 20.636], [5.536, 23.446, 20.636], [9.91, 22.603, 20.636]]}, "structure_relaxed_by_DFT": {"cell_angstrom": [[6.76, 0.0, 0.0], [0.0, 14.339, 0.0], [0.0, 0.0, 26.136]], "elements": ["Ca", "Ca", "Ca", "Ca", "Ca", "Ca", "O", "O", "O", "O", "O", "O", "Ca", "Ca", "Ca", "Ca", "Ca", "Ca", "O", "O", "O", "O", "O", "O", "Ca", "Ca", "Ca", "Ca", "Ca", "Ca", "O", "O", "O", "O", "O", "O", "Ca", "Ca", "Ca", "Ca", "Ca", "Ca", "O", "O", "O", "O", "O", "O", "Ca", "Ca", "Ca", "Ca", "Ca", "Ca", "O", "O", "O", "O", "O", "O", "Cu", "Cu", "Cu", "Cu", "Cu", "Cu", "Cu", "Cu", "Cu", "Cu", "Cu", "Cu", "Cu", "Cu", "Cu", "Cu", "Cu", "Cu", "Cu", "Cu", "Cu", "Cu", "Cu", "Cu", "Cu", "Cu", "Cu", "Cu", "Cu", "Cu", "Cu", "Cu", "Cu", "Cu", "Cu", "Cu", "Cu", "Cu", "Cu", "Cu", "Cu", "Cu", "Cu", "Cu", "Cu", "Cu", "Cu", "Cu", "Cu", "Cu", "Cu", "Cu", "Cu", "Cu", "Cu", "Cu", "Cu", "Cu", "Cu", "Cu", "Cu", "Cu", "Cu", "Cu", "Cu", "Cu", "Cu", "Cu"], "positions_angstrom": [[1.687, 2.391, 5.5], [1.687, 7.17, 5.5], [1.687, 11.95, 5.5], [5.067, 2.391, 5.5], [5.067, 7.17, 5.5], [5.067, 11.95, 5.5], [1.691, 14.338, 5.531], [1.691, 4.779, 5.531], [1.691, 9.559, 5.531], [5.071, 14.338, 5.531], [5.071, 4.779, 5.531], [5.071, 9.559, 5.531], [0.001, 14.338, 7.042], [0.001, 4.778, 7.042], [0.001, 9.558, 7.042], [3.381, 14.338, 7.042], [3.381, 4.778, 7.042], [3.381, 9.558, 7.042], [6.759, 2.39, 7.043], [6.759, 7.17, 7.043], [6.759, 11.95, 7.043], [3.379, 2.39, 7.043], [3.379, 7.17, 7.043], [3.379, 11.95, 7.043], [1.69, 2.39, 8.796], [1.69, 7.17, 8.796], [1.69, 11.949, 8.796], [5.07, 2.39, 8.796], [5.07, 7.17, 8.796], [5.07, 11.949, 8.796], [1.69, 0.0, 8.796], [1.69, 4.78, 8.796], [1.69, 9.56, 8.796], [5.07, 0.0, 8.796], [5.07, 4.78, 8.796], [5.07, 9.56, 8.796], [0.038, 0.005, 10.491], [-0.041, 4.779, 10.488], [-0.002, 9.562, 10.496], [3.417, 0.007, 10.526], [3.345, 4.776, 10.525], [3.38, 9.562, 10.529], [6.758, 2.392, 10.468], [6.744, 7.167, 10.482], [6.771, 11.956, 10.483], [3.382, 2.392, 10.486], [3.367, 7.164, 10.502], [3.394, 11.959, 10.503], [1.676, 2.453, 12.052], [1.667, 7.217, 12.069], [1.699, 12.017, 12.065], [5.086, 2.334, 12.059], [5.058, 7.108, 12.073], [5.092, 11.91, 12.081], [1.742, 14.457, 12.118], [1.566, 4.851, 12.116], [1.659, 9.646, 12.102], [5.195, 14.272, 12.129], [5.02, 4.674, 12.124], [5.1, 9.481, 12.111], [6.024, 11.705, 14.652], [10.321, 10.888, 14.56], [8.028, 9.867, 14.104], [6.148, 14.254, 14.035], [10.665, 13.34, 14.528], [8.332, 12.44, 14.693], [6.777, 16.72, 14.567], [4.306, 15.945, 14.625], [8.681, 14.878, 14.172], [7.384, 19.211, 14.004], [4.853, 18.617, 14.178], [9.224, 17.566, 14.618], [7.544, 21.75, 14.641], [5.227, 21.049, 14.707], [9.617, 20.17, 14.532], [5.493, 23.61, 14.118], [9.962, 22.622, 14.56], [7.404, 11.338, 16.572], [4.998, 10.516, 16.506], [9.324, 9.7, 16.474], [7.728, 13.966, 16.432], [5.408, 13.125, 16.5], [9.806, 12.236, 16.572], [8.214, 16.421, 16.51], [5.807, 15.581, 16.501], [10.109, 14.755, 16.492], [8.564, 18.989, 16.477], [6.216, 18.183, 16.402], [10.637, 17.341, 16.536], [9.014, 21.509, 16.557], [6.642, 20.62, 16.56], [4.229, 19.788, 16.517], [6.951, 23.251, 16.4], [4.624, 22.418, 16.544], [8.853, 11.07, 18.523], [6.467, 10.226, 18.523], [4.082, 9.383, 18.523], [9.251, 13.6, 18.523], [6.865, 12.757, 18.523], [4.479, 11.913, 18.523], [9.648, 16.131, 18.523], [7.263, 15.287, 18.523], [4.877, 14.444, 18.523], [10.046, 18.661, 18.523], [7.66, 17.818, 18.523], [5.274, 16.974, 18.523], [10.444, 21.192, 18.523], [8.058, 20.348, 18.523], [5.672, 19.505, 18.523], [8.456, 22.879, 18.523], [6.07, 22.035, 18.523], [5.937, 11.632, 20.579], [10.311, 10.789, 20.579], [7.925, 9.945, 20.579], [6.335, 14.163, 20.579], [10.709, 13.319, 20.579], [8.323, 12.476, 20.579], [6.732, 16.693, 20.579], [4.347, 15.85, 20.579], [8.721, 15.006, 20.579], [7.13, 19.224, 20.579], [4.744, 18.38, 20.579], [9.118, 17.537, 20.579], [7.528, 21.754, 20.579], [5.142, 20.911, 20.579], [9.516, 20.067, 20.579], [5.54, 23.441, 20.579], [9.913, 22.598, 20.579]]}, "run_times": ["search of a film's placings with PET-MAD (128 atoms): 130 s on 16 vCPUs (AMD EPYC).", "r²SCAN+rVV10 relaxation of a slab, 5 runs (60 to 128 atoms): 31 to 574 s each on 16 vCPUs (AMD EPYC).", "r²SCAN+rVV10 levels of a slab (128 atoms): 175 s on 16 vCPUs (AMD EPYC)."]}